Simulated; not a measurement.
{"formula": "Ca9CdO10", "space_group": "C2/m", "property": "point defect", "of": {"defect": "La on Ca's site", "site": ["Ca", "4h", 0, 0.301, 0.5]}, "method": {"name": "DD-RSH-CAM supercell at one k-point, with the atoms held where r²SCAN left them after a search in PBEsol, and corrected for its size", "program": "VASP 6.6.1, with our DFT code for the band gap and the permittivities, and pydefect 0.10.1 for the correction", "known_error": "Seventeen donors' levels were 0.19 eV from measured ones on average, but the six deeper than 0.1 eV were 0.4 off and the worst 1.7."}, "notes": ["Charges from +1 to −1 were calculated, in a supercell of 60 atoms whose images lie 9.6 Å apart. There, at one mean-value k-point, away from Γ, VASP relaxed 13 defect structures with PBEsol, and then, with r²SCAN, the best at each charge that the defect held. A relaxation stops, often at its first step in the second functional, once it is predicted to gain under 4 meV more in the first or 8 meV in the second, and that gain is counted. One that runs out of steps may have up to 50 meV left. The size correction (after Kumagai and Oba) uses a static permittivity of 14.3. Of three sites it is on the one that is lowest at a charge of +1, by 0.02 and 0.02 eV in PBEsol. Its other charges were started only there, and on another site its levels may differ. Of the five sites that Ca has, only three were calculated.", "VASP then ran DD-RSH-CAM on four of the defect's structures and on the perfect cell, with the atoms held. Those are the states that were stable in r²SCAN or might become so, with any other spin that lay lowest in PBEsol but that neither of the two could hold, and the hybrid hasn't tested any other charge. The valence-band top is the perfect cell's highest level, moved by r²SCAN's step from its k-point to the true top, and the gap of 6.5 eV is DD-RSH-CAM's by our DFT code. DD-RSH-CAM's share of exact exchange falls from 100% at short range to 27% at long range, which is the inverse of the crystal's electronic permittivity, and is half way between at 0.3 Å.", "Where La has a partly filled d or f shell, its levels are less sure, since its structures and spins come from semilocal functionals, and a hybrid too can misplace such a shell.", "This La has its usual valence at a charge of +1, so at −1 the last electrons may be trapped on the host's atoms beside it. Only the nearest neighbours are listed, so longer bonds may be left out.", "In our tests on nine oxides of Zn, Cd or main-group metals, DD-RSH-CAM's gap was always wider than the measured one, by 0.7 eV on average. So this gap may be too wide, and levels may lie nearer one edge or both than is given.", "The remaining notes are on the crystal's structure and ground state.", "The gap in r²SCAN is typically 20 to 30% too narrow, by our tests."], "caution": "Some of these results are doubtful; see the notes after them.", "structure": {"cell": {"a": 5.859, "b": 16.909, "c": 5.859, "beta": 109.48}, "sites": [["Ca", "2a", 0, 0, 0], ["Ca", "4g", 0, 0.2006, 0], ["Ca", "4g", 0, 0.4008, 0], ["Ca", "4h", 0, 0.0994, 0.5], ["Ca", "4h", 0, 0.301, 0.5], ["Cd", "2d", 0, 0.5, 0.5], ["O", "4i", 0.2477, 0, 0.7522], ["O", "8j", 0.2481, 0.1006, 0.248], ["O", "8j", 0.2501, 0.1998, 0.75]], "relaxed_in": "r²SCAN", "starting_structure": "a guess, made by putting other elements into another crystal's structure, and relaxing or resizing it with learned potentials"}, "values": {"host_band_gap_eV": 6.5, "stable_charges": [1, -1], "further_charges_may_be_stable": true, "transition_levels": [{"charges": "+1/-1", "above_valence_band_eV": 5.79, "below_conduction_band_eV": 0.71}]}, "ground_state": {"method": "r²SCAN", "program": "our DFT code", "energy_above_hull_meV_per_atom": 0, "magnetic_order": "none"}, "notes_on_the_results": {"notes": ["As the Fermi level rises through the gap, the defect's charge goes from +1 to −1. (+1/−1) lies 5.79 eV above the valence-band top and 0.71 eV below the conduction-band bottom. It takes more than one electron at once, but there the charge 0 lies 0.07 eV higher, so near that a negative U isn't shown.", "Counting from the valence-band top, the study from r²SCAN's energies, in HSE06's gap of 5.1 eV, has (+1/0) at 4.19 eV. That puts (+1/0) 0.90 eV below HSE06's conduction-band bottom. That study's energy at a charge of 0 isn't plain r²SCAN's, whose self-interaction tends to spread a carrier. The trapped electron's energy is taken from its orbital, as calculated in the same structure without that carrier. Not all of that study's levels are settled.", "At a charge of +1, it has 6 O at 2.41 Å, where Ca had 6 O at 2.39 Å. At a charge of −1, it has 6 O at 2.39 to 2.53 Å, where Ca had 6 O at 2.39 Å.", "With self-interaction taken out, the study in r²SCAN traps an electron 0.90 eV from the conduction-band bottom, at a charge of 0. Methods can differ by half an eV or more on such a carrier, even on one structure.", "No starting structure put a second electron into the first one's distortion, so a state with two may lie lower than any here, which would deepen its level or add one."]}, "run_times": {"this_property": ["Our DFT code, r²SCAN DFPT permittivity and Born charges with their ground state (20 atoms, 40 k-points, further k-points of its own for the field's response): 59 s on 16 vCPUs (Intel Xeon).", "Our DFT code, RPA@r²SCAN dielectric matrix at one q-point with its ground state (20 atoms, 3 k-points, 1,141 empty bands, 150 eV screening cutoff): 20 s on 16 vCPUs (AMD EPYC).", "Our DFT code, DD-RSH-CAM single point (20 atoms, 24 k-points): 95 s on 16 vCPUs (Intel Xeon).", "Our DFT code, DD-RSH-CAM's screened stand-in single point with band energies (20 atoms, 24 k-points, bands at 4 k-points): 2.8 min on 16 vCPUs (Intel Xeon).", "Our DFT code, r²SCAN single point (20 atoms, 40 k-points): 22 s on 4 vCPUs (Intel Xeon).", "Our DFT code, HSE06 single point with band energies (20 atoms, 24 k-points, bands at 4 k-points): 3.2 min on 16 vCPUs (Intel Xeon).", "Our DFT code, r²SCAN single point with band energies (20 atoms, 75 k-points, bands at 4 k-points): 43 s on 4 vCPUs (Intel Xeon).", "Our DFT code, r²SCAN DFPT Γ-point phonons, permittivity and Born charges with their ground state (20 atoms, 40 k-points, further k-points of its own for the field's response): 29 s on 16 vCPUs (AMD EPYC).", "pydefect, finite-size charge corrections, 19 runs: 2 to 4 s each on 4 vCPUs, summing to 55 s.", "Its runs, timed or not, include those on the perfect crystal, and the semilocal search for the defect's structures."]}}